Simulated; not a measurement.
{"material": "Ag₃In on 3C-SiC(001)", "family": "contacts to silicon carbide", "design": {"semiconductor": "3C-SiC", "face": "(001)", "contact": "Ag3In"}, "name": "Ag₃In on 3C-SiC(001)", "semiconductor": "3C-SiC", "semiconductor_face": "(001)", "contact": "Ag3In", "contact_structure": "relaxed from COD 1510013", "contact_space_group": "Pm-3m", "spin": "none, so any magnetic order is left out", "terminating_element": null, "segregated_element": null, "method": "Periodic cells of alternating semiconductor and contact, each with two interfaces and its own orientation of the contact, which takes the strain. The learned potential PET-MAD chose each cell's endings and arrangement. Our DFT code then relaxed all but the semiconductor's middle in r²SCAN (PAW, 480 eV). A barrier joins r²SCAN's Fermi level to the bulk's HSE06 band edges through the electrostatic potential in that middle, with spin–orbit coupling in the valence edge. It and the interface energy are means of the cell's two interfaces. The interface energy is against the bulk semiconductor and the strained contact, whose strain energy is the learned potential's, at the chemical potentials given, which are in the middle of any range that is left free, and against the pure element for any added atoms. That with no reservoir has each cell at the potentials that favour it least, of those that the two crystals allow. A relaxation has settled once its forces are under 0.12 eV/Å and the next step promises under 0.03 eV, or once they are under 0.35 eV/Å and two steps have gained under 0.03 eV.", "check_against_measurements": {"summary": "This method failed its comparison with measurements on such contacts. Against 8 published barriers of cleanly laid or reacted contacts on bare 6H-SiC, it was 0.39 eV off (root mean square), and 0.18 eV too high on average. Seven more, on oxygen-covered 3C-SiC, were 0.71 eV too low. Over all 15, the difference between two contacts was 0.51 eV off, which is worse than the 0.41 eV of predicting none, and had the right sign in only 12 of 23 pairs that differ by 0.2 eV or more. Most compounds, and interface energies, are unchecked. The calculated gaps are 0.11 to 0.14 eV under the measured ones in Hara's thesis (Kyoto University). So these values are this method's, and aren't known to be a real contact's.", "properties": {}}, "notes": ["with one cell, the barrier is that of the arrangement found, and another search could give a different one", "every interface is clean and at 0 K; the search lets the outer 3 to 4 Å of each crystal mix, which for a reactive metal can take up most or all of the contact, as that may be only 11 Å thick", "the search is short and can miss the lowest arrangement, and the barriers have no image lowering or band bending", "the k-mesh is shifted to leave out the zone's centre, so states at a band's very edge aren't sampled; a negative barrier means that the Fermi level lies in the band, and its size is rough", "VASP supplied the band edges' small steps from the k-mesh to the true extrema, and the spin–orbit shift"], "electron_barrier_eV": 0.36, "hole_barrier_eV": 1.87, "hse06_band_gap_eV": 2.22, "interface_energy_J_per_m2": 1.51, "interface_energy_with_no_reservoir_J_per_m2": 1.84, "values_are": "means over the cells", "cells_without_a_result": 0, "barrier_standard_error_eV": 0.27, "barrier_standard_error_is": "from the 0.27 eV by which such a contact's cells usually scatter", "chemical_potentials_against_the_elements_eV": {"Si": -0.36, "C": -0.36, "Ag": -0.03, "In": -0.08}, "cells": [{"contact_face": "(100)", "contact_strains_percent": [4.0, 4.0], "area_angstrom2": 37.9, "formula": "C36Ag20In8Si40", "electron_barrier_eV": 0.36, "hole_barrier_eV": 1.87, "interface_energy_J_per_m2": 1.51, "k_mesh": [4, 4, 1], "largest_force_eV_per_angstrom": 0.119, "relaxation_settled": true, "thickest_mixed_layer_angstrom": 0.0, "contact_atoms": 28, "contact_atoms_over_3.6_angstrom_from_the_semiconductors": 20, "structure_from_the_learned_potential": {"lattice_angstrom": [[6.157, 0.0, 0.0], [0.0, 6.157, 0.0], [-3.077, -0.02, 35.569]], "species": ["Ag", "Ag", "Ag", "Ag", "Ag", "Ag", "In", "In", "Si", "Si", "Si", "Si", "C", "C", "C", "C", "Si", "Si", "Si", "Si", "C", "C", "C", "C", "Si", "Si", "Si", "Si", "C", "C", "C", "C", "Si", "Si", "Si", "Si", "C", "C", "C", "C", "Si", "Si", "Si", "Si", "C", "C", "C", "C", "Si", "Si", "Si", "Si", "C", "C", "C", "C", "Si", "Si", "Si", "Si", "C", "C", "C", "C", "Si", "Si", "Si", "Si", "C", "C", "C", "C", "Si", "Si", "Si", "Si", "C", "C", "C", "C", "Si", "Si", "Si", "Si", "In", "In", "Ag", "Ag", "Ag", "Ag", "Ag", "Ag", "Ag", "In", "Ag", "In", "Ag", "Ag", "Ag", "Ag", "Ag", "In", "Ag", "In"], "cartesian_positions_angstrom": [[4.619, 3.092, -14.38], [1.54, 6.17, -14.38], [1.54, 3.091, -14.38], [4.618, 6.169, -14.38], [6.158, 1.549, -12.514], [3.08, 4.628, -12.514], [6.16, 4.627, -12.387], [3.082, 1.548, -12.387], [4.385, 4.623, -10.322], [1.306, 1.544, -10.322], [4.85, 1.544, -10.319], [1.771, 4.622, -10.319], [4.617, 0.004, -9.264], [1.538, 3.082, -9.264], [4.617, 3.083, -9.265], [1.538, 0.005, -9.264], [-0.001, 3.099, -8.171], [3.078, 0.02, -8.171], [-0.0, 6.145, -8.17], [3.078, 3.067, -8.171], [-0.001, 1.544, -7.096], [3.077, 4.622, -7.096], [-0.001, 4.622, -7.076], [3.077, 1.544, -7.077], [4.62, 1.542, -5.989], [1.542, 4.62, -5.988], [4.614, 4.62, -5.988], [1.536, 1.541, -5.988], [1.539, 0.002, -4.903], [1.539, 3.08, -4.904], [4.618, 0.002, -4.904], [4.618, 3.08, -4.904], [3.079, 3.079, -3.81], [3.079, 0.0, -3.81], [6.157, 3.079, -3.81], [6.157, 0.0, -3.81], [3.079, 4.618, -2.721], [3.079, 1.539, -2.721], [6.157, 4.618, -2.721], [6.157, 1.539, -2.721], [4.618, 1.539, -1.633], [4.618, 4.618, -1.633], [1.539, 1.539, -1.633], [1.539, 4.618, -1.633], [4.618, 3.079, -0.544], [4.618, 0.0, -0.544], [1.539, 3.079, -0.544], [1.539, 0.0, -0.544], [0.0, 0.0, 0.544], [0.0, 3.079, 0.544], [3.079, 0.0, 0.544], [3.079, 3.079, 0.544], [0.0, 1.539, 1.633], [0.0, 4.618, 1.633], [3.079, 1.539, 1.633], [3.079, 4.618, 1.633], [1.539, 4.618, 2.721], [1.539, 1.539, 2.721], [4.618, 4.618, 2.721], [4.618, 1.539, 2.721], [1.539, 0.0, 3.81], [1.539, 3.079, 3.81], [4.618, 0.0, 3.81], [4.618, 3.079, 3.81], [3.079, 3.073, 4.896], [3.079, 0.001, 4.895], [6.157, 3.079, 4.895], [6.158, -0.004, 4.896], [6.158, 1.538, 5.983], [3.079, 4.616, 5.982], [6.158, 4.615, 6.0], [3.079, 1.536, 6.003], [1.523, 1.535, 7.078], [1.556, 4.614, 7.077], [4.635, 1.535, 7.078], [4.602, 4.613, 7.077], [1.54, -0.004, 8.171], [4.619, -0.006, 8.169], [4.617, 3.075, 8.171], [1.539, 3.075, 8.17], [6.158, 5.909, 9.222], [3.078, 2.831, 9.222], [3.08, 0.231, 9.226], [6.157, 3.31, 9.225], [0.005, 1.532, 11.283], [3.083, 4.61, 11.283], [3.083, 1.533, 11.426], [0.005, 4.612, 11.426], [4.621, 6.152, 13.287], [1.544, -0.007, 13.288], [1.543, 3.073, 13.287], [4.623, 3.072, 13.288], [6.158, 4.611, 15.265], [3.084, 4.611, 15.273], [3.08, 1.532, 15.265], [6.162, 1.532, 15.273], [4.621, 6.151, 17.238], [4.621, 3.069, 17.238], [1.542, 3.072, 17.238], [1.542, 6.148, 17.238], [6.158, 4.61, 19.212], [3.084, 4.61, 19.203], [3.08, 1.532, 19.212], [6.162, 1.532, 19.203]]}, "structure_relaxed_in_r2scan": {"lattice_angstrom": [[6.157, 0.0, 0.0], [0.0, 6.157, 0.0], [-3.079, -0.002, 35.611]], "species": ["Ag", "Ag", "Ag", "Ag", "Ag", "Ag", "In", "In", "Si", "Si", "Si", "Si", "C", "C", "C", "C", "Si", "Si", "Si", "Si", "C", "C", "C", "C", "Si", "Si", "Si", "Si", "C", "C", "C", "C", "Si", "Si", "Si", "Si", "C", "C", "C", "C", "Si", "Si", "Si", "Si", "C", "C", "C", "C", "Si", "Si", "Si", "Si", "C", "C", "C", "C", "Si", "Si", "Si", "Si", "C", "C", "C", "C", "Si", "Si", "Si", "Si", "C", "C", "C", "C", "Si", "Si", "Si", "Si", "C", "C", "C", "C", "Si", "Si", "Si", "Si", "In", "In", "Ag", "Ag", "Ag", "Ag", "Ag", "Ag", "Ag", "In", "Ag", "In", "Ag", "Ag", "Ag", "Ag", "Ag", "In", "Ag", "In"], "cartesian_positions_angstrom": [[4.618, 3.079, -14.393], [1.539, 6.158, -14.393], [1.539, 3.079, -14.393], [4.617, 6.157, -14.393], [6.157, 1.538, -12.487], [3.078, 4.617, -12.486], [6.157, 4.617, -12.424], [3.078, 1.538, -12.424], [4.45, 4.617, -10.344], [1.371, 1.538, -10.343], [4.786, 1.538, -10.344], [1.707, 4.617, -10.343], [4.618, -0.001, -9.274], [1.539, 3.077, -9.274], [4.618, 3.077, -9.275], [1.539, -0.001, -9.273], [-0.0, 3.094, -8.183], [3.079, 0.014, -8.182], [-0.001, 6.14, -8.182], [3.079, 3.063, -8.183], [-0.0, 1.539, -7.099], [3.077, 4.616, -7.098], [0.001, 4.617, -7.075], [3.078, 1.539, -7.077], [4.623, 1.539, -5.994], [1.545, 4.618, -5.992], [4.612, 4.618, -5.994], [1.534, 1.539, -5.994], [1.539, 0.001, -4.901], [1.539, 3.077, -4.902], [4.618, -0.0, -4.902], [4.618, 3.078, -4.902], [3.079, 3.079, -3.81], [3.079, 0.0, -3.81], [6.157, 3.079, -3.81], [6.157, 0.0, -3.81], [3.079, 4.618, -2.721], [3.079, 1.539, -2.721], [6.157, 4.618, -2.721], [6.157, 1.539, -2.721], [4.618, 1.539, -1.633], [4.618, 4.618, -1.633], [1.539, 1.539, -1.633], [1.539, 4.618, -1.633], [4.618, 3.079, -0.544], [4.618, 0.0, -0.544], [1.539, 3.079, -0.544], [1.539, 0.0, -0.544], [0.0, 0.0, 0.544], [0.0, 3.079, 0.544], [3.079, 0.0, 0.544], [3.079, 3.079, 0.544], [0.0, 1.539, 1.633], [0.0, 4.618, 1.633], [3.079, 1.539, 1.633], [3.079, 4.618, 1.633], [1.539, 4.618, 2.721], [1.539, 1.539, 2.721], [4.618, 4.618, 2.721], [4.618, 1.539, 2.721], [1.539, 0.0, 3.81], [1.539, 3.079, 3.81], [4.618, 0.0, 3.81], [4.618, 3.079, 3.81], [3.078, 3.072, 4.902], [3.079, 0.007, 4.902], [6.157, 3.084, 4.902], [6.157, -0.004, 4.902], [6.157, 1.539, 5.985], [3.079, 4.618, 5.984], [6.157, 4.618, 6.005], [3.078, 1.54, 6.008], [1.524, 1.54, 7.092], [1.554, 4.618, 7.09], [4.634, 1.54, 7.092], [4.603, 4.619, 7.09], [1.539, -0.0, 8.182], [4.618, -0.0, 8.182], [4.617, 3.08, 8.181], [1.54, 3.08, 8.182], [6.157, 5.988, 9.249], [3.079, 2.91, 9.25], [3.078, 0.167, 9.25], [6.157, 3.246, 9.25], [0.0, 1.539, 11.33], [3.079, 4.617, 11.331], [3.079, 1.539, 11.393], [0.0, 4.618, 11.393], [4.618, 6.157, 13.3], [1.54, -0.001, 13.3], [1.539, 3.078, 13.3], [4.618, 3.078, 13.3], [6.156, 4.617, 15.283], [3.079, 4.617, 15.278], [3.077, 1.538, 15.283], [6.158, 1.538, 15.278], [4.618, 6.156, 17.259], [4.618, 3.076, 17.259], [1.539, 3.078, 17.259], [1.539, 6.155, 17.259], [6.156, 4.616, 19.235], [3.08, 4.616, 19.241], [3.078, 1.538, 19.235], [6.158, 1.538, 19.241]]}}], "notes_on_the_results": {"notes": ["the search could add or remove atoms at the chemical potentials given, as if from a reservoir, and the interface energy includes what that gained; had the two crystals been their only source, with pure elements left over, the same cells would give 1.84 J/m², or less if those elements reacted in turn"]}, "run_times": ["structure search with the learned potential PET-MAD (104 atoms): 423 s on 16 vCPUs (AMD EPYC).", "r²SCAN relaxation in our DFT code (104 atoms): 214 s on 16 vCPUs (Intel Xeon).", "r²SCAN single point in our DFT code (104 atoms): 125 s on 16 vCPUs (Intel Xeon)."]}